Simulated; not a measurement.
{"formula": "NaTiVS4", "space_group": "Cm", "property": "lattice thermal conductivity", "of": {"temperature_K": 600}, "method": {"name": "the phonons' Boltzmann equation with three-phonon, four-phonon and isotope scattering but none by spins, and wave-like tunnelling between branches, on forces from r²SCAN", "program": "The DFT code, phono3py 4.13 and FourPhonon 1.3, with our own scripts for the force constants", "known_error": "In our tests near 300 K, some in PBEsol, crystals that were too anharmonic for this method or had imaginary modes came out at 0.3 to 4 times the measured value."}, "notes": ["The crystal is taken as perfectly ordered, and any mixing of its elements on one kind of site, as in a solid solution, would usually lower the conductivity, and greatly if their masses differ widely.", "The forces are those of the antiferromagnetic state that was calculated, at 0 K. Heat that the spins carry is left out, and so is their scattering of phonons. That scattering would lower the lattice's part, above all where the spins are disordered. In our test at 300 K, MnF₂, MnO and MnTe, and NiO and Fe₂O₃ with a U, came out at 0.7 to 1.4 times their measured conductivities, but Cr₂O₃ at 3.4 times.", "An element's sites are numbered in the order in which the structure lists them.", "Wavevectors q are in the reciprocal axes of the conventional cell.", "The remaining notes are on the crystal's structure and ground state.", "r²SCAN can choose the wrong magnetic order, or give one to a crystal that really has none."], "caution": "Some of these results are doubtful; see the notes after them.", "structure": {"cell": {"a": 13.978, "b": 3.451, "c": 5.938, "beta": 97.57}, "sites": [["Na", "2a", 0, 0, 0], ["Ti", "2a", 0.2491, 0, 0.4098], ["V", "2a", 0.7486, 0, 0.8874], ["S", "2a", 0.1455, 0, 0.6972], ["S", "2a", 0.3476, 0, 0.0881], ["S", "2a", 0.6497, 0, 0.1989], ["S", "2a", 0.8522, 0, 0.5882]], "relaxed_in": "r²SCAN", "starting_structure": "a calculated one from the Materials Project"}, "values": {"conductivity_W_per_m_K": null}, "ground_state": {"method": "r²SCAN", "program": "dft", "energy_above_hull_meV_per_atom": 0, "magnetic_order": "antiferromagnetic"}, "notes_on_the_results": {"notes": ["The conductivity isn't settled, since at 600 K the calculated widths of its phonons are on average 19.8% of their frequencies, counting none as over 100%, and we trust this perturbation theory only up to 8%. The fitted force constants give no imaginary phonon.", "The solution itself came to 0.98 W/(m K), as a mean over directions. That and the figures below may be far off, and count as no values. In our tests, crystals that were too anharmonic mostly came out at 0.4 to 0.9 times their measured conductivities, but CuI at 4 times. The force constants were fitted to the forces in 100 randomly displaced supercells, without the long-range forces of Born charges, for which the crystal's gap in r²SCAN is too narrow.", "By direction, the solution came to 0.47 W/(m K) along a, 1.51 along b and 0.98 along c, and its principal values are 0.46, 0.98 and 1.51. The lowest lies 1° from the normal to b and c.", "The heat capacity is 1.99 MJ/(m³ K). In displacements as large as classical thermal motion's, the cubic forces are 28% of the harmonic ones. The strongest bonds set that figure, which says little of a loosely held atom. Over all the modes, most of which carry little heat, the phonons' widths are on average 19.8% of their frequencies. Four-phonon collisions make 24% of the scattering of those that carry the heat.", "Half of the heat is carried by phonons below 51 cm⁻¹, and nine tenths below 171, in a spectrum that reaches 407. Half is carried by free paths of over 4.7 nm, in modes that hold 0.90% of the heat capacity. Half is carried by phonons that are faster than 3.3 km/s, and half by those that live longer than 1.4 ps. These medians follow whichever modes still carry the heat, so more scattering can raise them. Those figures are of the mean over directions. In the worst one, half of the heat is carried by modes that hold 0.13% of the heat capacity, and the carriers' velocities have a median component that way of 2.0 km/s, and their lifetimes a median of 2.3 ps. In the best, those are 0.88%, 3.0 km/s and 1.1 ps.", "By frequency, in steps of 25 cm⁻¹ from zero, the shares of the heat are 13, 32, 23, 11, 5, 3, 3, 2 and 3%, with 5% above 225. By branch, counted from the lowest at each wavevector, the first 6 carry 24, 25, 29, 4, 3 and 2%, and the other 15 together 14%.", "These are the 8 modes with the largest shares of the heat on this mesh of 1,530 wavevectors, each with its number of equivalent wavevectors, its frequency, speed and lifetime, and their joint share: branch 3 at q = (0, 0, 1/9), ×2, 38 cm⁻¹, 5.9 km/s, 6.5 ps, 3.1%; branch 3 at q = (0, 1/17, 0), ×2, 37 cm⁻¹, 5.8 km/s, 5.9 ps, 2.4%; branch 3 at q = (1/5, 1/17, 0), ×4, 39 cm⁻¹, 5.4 km/s, 4.0 ps, 2.3%; branch 3 at q = (0, 1/17, 1/9), ×4, 51 cm⁻¹, 5.6 km/s, 3.3 ps, 2.2%; branch 3 at q = (1/5, 0, −1/9), ×2, 39 cm⁻¹, 5.7 km/s, 5.7 ps, 2.1%; branch 2 at q = (0, 1/17, 0), ×2, 19 cm⁻¹, 3.7 km/s, 12 ps, 1.9%; branch 3 at q = (1/5, 1/17, −1/9), ×4, 51 cm⁻¹, 5.4 km/s, 3.2 ps, 1.8%; branch 1 at q = (0, 1/17, 0), ×2, 5 cm⁻¹, 4.6 km/s, 6.1 ps, 1.6%. The modes nearest Γ also stand for the longer waves that the mesh misses, so their shares, and those of the lowest frequencies, depend on the mesh. The four-phonon rates are sampled at random, so the lifetime and share of a mode that is scattered mostly that way can be far off.", "It would be 24% higher without four-phonon scattering, the same with one isotope of each element, and 1% lower by relaxation times, which treat every collision as resisting the flow. Tunnelling between modes gives 39% of it, or 0.39 W/(m K), which is left out of the shares of the heat above. Our own correction for the longest sound waves, which phono3py's mesh samples poorly, gives 7% of the conductivity. In grains of 100 nm, whose walls scatter every phonon, it is 0.92 W/(m K), or 94% as much. That includes 0.39 W/(m K) of tunnelling, which was calculated again with the walls' scattering added to the modes' widths. Of the heat in those grains, tunnelling aside, half is carried below 54 cm⁻¹ and nine tenths below 177, and the lowest three branches carry 75%. With tunnelling, the conductivity within such a grain is 0.44 W/(m K) along a, 1.43 along b and 0.92 along c. Tunnelling isn't calculated again for the mean values without four-phonon scattering and with one isotope of each element, but is held at 0.39 W/(m K).", "By the fitted force constants, the lowest optical mode at Γ is 67 cm⁻¹, moving the atoms mostly along b, with 78% of its kinetic energy on Ti; and the lowest mode of the waves that double the cell, at the zone-boundary point q = (1, 0, 0), is 22 cm⁻¹, moving the atoms mostly along c, with 56% of its kinetic energy on S (14% on S2 and 14% on S3), 26% on V and 17% on Ti. Under 40 cm⁻¹ the fit can be off by tens of cm⁻¹, and can hide a weak instability. A mode can be low because its atoms are heavy, so these shares needn't show which atom is held most loosely.", "At 600 K its phonons are strongly damped. Heat then also shifts their frequencies, which is left out, and can change the value by a third or more.", "A separate calculation of its harmonic spectrum, by frozen waves, found no imaginary mode at its own wavevectors.", "The remaining notes are on the crystal's structure and ground state.", "Calculated moments can open a gap as narrow as this crystal's in one that is really a metal, as r²SCAN's do in TaSe₂, though a real gap may also be wider."]}, "run_times": {"this_property": ["Drawing of randomly displaced supercells: 1 s on 4 vCPUs (Intel Xeon).", "r²SCAN single point, 104 runs (spin-polarised): from 36 s (42 atoms, 28 k-points) to 5.9 min (70 atoms, 18 k-points) on 16 vCPUs, summing to 3.9 h.", "phono3py and FourPhonon, phonon Boltzmann transport with three-phonon scattering and randomly sampled four-phonon processes, after a fit of force constants to given forces (7 atoms, 1,530 three-phonon q-points): 5.5 min on 16 vCPUs (Intel Xeon).", "Together these used 64 vCPU-hours."]}}